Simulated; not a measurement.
{"formula": "Ba4In2Te2Se5", "space_group": "P4/mbm", "property": "point defect", "of": {"defect": "Se on Te's site"}, "method": {"name": "r²SCAN+rVV10 supercell at one k-point, searched from several starting structures in PBEsol, corrected for its size, and set against HSE06's band edges", "program": "VASP 6.6.1, with our DFT code for the band edges and the permittivity, and pydefect 0.10.1 for the correction", "known_error": "This sort of defect wasn't checked systematically, but donors' levels deeper than 0.1 eV were 0.4 eV from measured ones on average, and anion vacancies' 0.6 eV, and localised holes were up to 0.8 eV too deep; formation energies were 0.5 eV off for Schottky and Frenkel pairs, nearly all in halides, and a like calculation of neutral oxygen vacancies was 0.8 eV off."}, "notes": ["Charges from +2 to −2 were calculated, in a supercell of 52 atoms whose images lie 12.2 Å apart. There, at one mean-value k-point, away from Γ, VASP relaxed 17 defect structures with PBEsol, and then, with r²SCAN+rVV10, the best at each charge that the defect held. A relaxation stops, often at its first step in the second functional, once it is predicted to gain under 4 meV more in the first or 8 meV in the second, and that gain is counted. One that runs out of steps may have up to 50 meV left. The size correction (after Kumagai and Oba) uses a static permittivity of 13.3 to 14.2 by axis.", "An electron that might trap itself beside it wasn't sought. Only the nearest neighbours are listed, so longer bonds may be left out. HSE06 often makes so wide a gap too narrow, by a few tenths of an eV or, in the widest, by over 2 eV, so levels may lie further from one edge or both than is given, and one just inside the true gap may be missed. The edges' error also passes into the formation energies of charged states, and of those with a shallow or localised carrier.", "The remaining notes are on the crystal's structure and ground state.", "The gap in r²SCAN+rVV10 is typically 20 to 30% too narrow, by our tests.", "With spin–orbit coupling a gap in r²SCAN+rVV10 is usually too narrow, so it needn't be nearer the real one than the gap without."], "caution": "Some of these results are doubtful; see the notes after them.", "structure": {"cell": {"a": 8.605, "c": 11.338}, "sites": [["Ba", "4e", 0, 0, 0.2867], ["Ba", "4g", 0.155, 0.655, 0], ["In", "4f", 0, 0.5, 0.345], ["Te", "4h", 0.1815, 0.6815, 0.5], ["Se", "2a", 0, 0, 0], ["Se", "8k", 0.3408, 0.8408, 0.1977]], "relaxed_in": "r²SCAN+rVV10", "starting_structure": "a calculated one from the Materials Project"}, "values": {"host_band_gap_eV": 2.67, "stable_charges": [1, 0], "further_charges_may_be_stable": true, "transition_levels": [{"charges": "+1/0", "above_valence_band_eV": 0.14, "below_conduction_band_eV": 2.52, "kind": "hole localised at the defect"}], "formation_energy_with_fermi_level_at_valence_band_top_eV": {"+1": -0.14, "0": 0.01}, "formation_energy_with_fermi_level_in_mid_gap_eV": 0.01, "growth_for_these_energies": {"favours_the_defect": "most", "chemical_potentials_from_elements_at_0_K_eV": {"Se": -0.4, "Te": 0.0}, "in_equilibrium_with": ["solid BaSe from the Materials Project", "solid Ba₂In₂Se₅ from the Materials Project"]}, "opposite_growth": {"chemical_potentials_from_elements_at_0_K_eV": {"Se": -1.34, "Te": -0.73}, "in_equilibrium_with": ["solid BaTe from the Materials Project", "solid BaIn₂Te₄ from the Materials Project"], "adds_to_formation_energy_eV": 0.21}, "unpaired_electrons": {"+1": 1, "0": 0}}, "ground_state": {"method": "r²SCAN+rVV10", "program": "our DFT code", "energy_above_hull_meV_per_atom": 0, "magnetic_order": "none"}, "notes_on_the_results": {"notes": ["Aligned by the mean electrostatic potential, HSE06's valence-band top lies 0.30 eV below r²SCAN+rVV10's, and its conduction-band bottom 0.19 eV above r²SCAN+rVV10's, whose gap is 2.17 eV with the supercell's settings. These values leave out spin–orbit coupling, which narrows the ground state's gap by 0.14 eV. Unless it is said below, a deep level stays put while those edges move, so its depth changes by that edge's shift.", "At the level (+1/0) the hole is localised on a single Se (one with 6 Ba neighbours). Its energy is taken from the orbital that it empties, in the distorted cell with that orbital filled, since r²SCAN would spread it out, and moves with the valence-band top from r²SCAN to HSE06.", "At a charge of 0, it has 2 In at 2.64 Å, where Te had 2 In at 2.82 Å. At a charge of −2, it has 2 In at 2.63 Å, where Te had 2 In at 2.82 Å. At a charge of +1 the defect has the localised hole. 51% of its orbital is on one Se, with 18% in all on two more Se nearby. The first Se's 6 bonds to Ba, of 3.26 Å, lengthen by between 0.06 and 0.13 Å.", "These further numbers aren't settled. The distortion that traps the hole costs 0.37 eV, so that its light would peak at 2.15 eV. With a calculated band mass of 0.82 free-electron masses, a hydrogen-like model would bind the hole at a charge of −1 by roughly 0.24 eV.", "At a charge of −2, but for the move of the conduction-band bottom to HSE06's, electrons are bound hardly more deeply than in the perfect crystal, if at all, and may lie on the host. So that charge isn't counted. Whether a charge more negative than 0 is stable isn't known, since that turns on an energy that this method can't give.", "These numbers aren't settled, and are only for information. With the Fermi level at the valence-band top, the formation energy came out at 4.87 eV at a charge of −2. Counted from the valence-band top, the runs put the level (0/−2) at 2.43 eV.", "With the Fermi level less than 0.14 eV above the valence-band top its energy is below zero, so it would form until it had pushed the Fermi level back.", "The remaining notes are on the crystal's structure and ground state.", "The ground state's band edges weren't searched for again with spin–orbit coupling, so its gap with that may be too wide."]}, "run_times": {"this_property": ["Our DFT code, r²SCAN single point, 2 runs (26 atoms): 15 s (18 k-points) and 37 s (54 k-points) on 4 vCPUs (Intel Xeon 6975P-C).", "Our DFT code, r²SCAN single point with band energies, 3 runs (26 atoms, 18 k-points): from 27 s (bands at 4 k-points) to 97 s (bands at 16 k-points) on 4 vCPUs, summing to 2.8 min.", "Our DFT code, r²SCAN single point with band energies (26 atoms, 18 k-points, bands at 25 k-points): 4 s on one H100 GPU.", "Our DFT code, HSE06 single point with band energies (26 atoms, 18 k-points, bands at 3 k-points): 3.9 min on 32 vCPUs (AMD EPYC).", "Our DFT code, r²SCAN single point with band energies (26 atoms, 32 k-points, bands at 4 k-points): 33 s on 4 vCPUs (Intel Xeon 6975P-C).", "Our DFT code, r²SCAN DFPT Γ-point phonons, permittivity and Born charges with their ground state (26 atoms, 36 k-points, further k-points of its own for the field's response): 2.1 min on 16 vCPUs (AMD EPYC).", "pydefect, finite-size charge corrections, 23 runs: 2 to 4 s each on 4 vCPUs (AMD EPYC), summing to 59 s.", "Its runs, timed or not, include those on the perfect crystal, and any on an element, but not those behind its hull of competing phases."]}}